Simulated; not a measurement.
{"formula": "Y2CuScTe5", "space_group": "Cmc2_1", "property": "spin–orbit splittings at the band edges", "method": {"name": "r²SCAN with spin–orbit coupling", "program": "dft", "known_error": "In our tests on 11 semiconductors with no atom heavier than tellurium, r²SCAN's split-off energies were typically 5% under the measured ones (in Carrier and Wei, arXiv:cond-mat/0403409), while its gaps are usually too narrow, and its spin splittings have had only one test against measurement (Sakano et al., arXiv:1205.3005)."}, "notes": ["The bands, and so the gap, were made self-consistent with spin–orbit coupling, with no atom moved.", "Coordinates of k are in the reciprocal axes of the conventional cell.", "The remaining notes are on the crystal's structure and ground state.", "r²SCAN+rVV10 puts Cu's and Ag's filled d levels too high, so such a compound's gap is typically 0.6 to 1.1 eV too narrow, and can close."], "caution": "Some of these results are doubtful; see the notes after them.", "values": {"r²SCAN_gap_without_the_coupling_eV": 0.21, "r²SCAN_gap_with_the_coupling_eV": 0.15, "valence_top_at": "near k = (0.01, 0.01, 0)", "conduction_bottom_at": "Γ", "valence_spin_splitting_meV": 29, "valence_spin_splitting_coefficient_α_eV_Å": 0.7, "conduction_spin_splitting_meV": 0, "conduction_spin_splitting_coefficient_α_eV_Å": "under 0.05"}, "structure": {"cell": {"a": 4.165, "b": 18.378, "c": 12.677}, "sites": [["Y", "4a", 0, 0.1104, 0], ["Y", "4a", 0, 0.1263, 0.3814], ["Cu", "4a", 0, 0.4269, 0.2269], ["Sc", "4a", 0, 0.1877, 0.6749], ["Te", "4a", 0, 0.0418, 0.6212], ["Te", "4a", 0, 0.2858, 0.0187], ["Te", "4a", 0, 0.3087, 0.3394], ["Te", "4a", 0, 0.3508, 0.6862], ["Te", "4a", 0, 0.4994, 0.8984]], "relaxed_in": "r²SCAN+rVV10", "starting_structure": "a calculated one from the Alexandria database"}, "ground_state": {"method": "r²SCAN+rVV10", "program": "dft", "energy_above_hull_meV_per_atom": 45, "magnetic_order": "none"}, "notes_on_the_results": {"notes": ["r²SCAN's gap with the coupling, 0.15 eV, is well under HSE06's with spin–orbit coupling, 0.43, which can make the spin splittings many times too large.", "Without the coupling, neither edge is a threefold level that lies clear of the other bands, so no split-off energy is given.", "Spins at the valence edge: the band's two branches lie 29 meV apart. The edge lies 0.022 Å⁻¹ from Γ, where time reversal makes them meet, and 7.7 meV higher than the band there. Near Γ they part by 2αk, with a linear coefficient α of 0.70 eV Å along [1 0 0], 0.12 along [0 1 0], and next to nothing at right angles to both. The spins keep mostly to one axis, along [0 1 0]. Their component along it makes up 98% of their squared length, with each direction of k weighted by its splitting squared. Rashba's pattern makes up 65% of the spins' squared length, with the same weights.", "Spins at the conduction edge: the band's two branches lie within 1 meV of each other. Near Γ they have no splitting that is linear in k, or one with a coefficient under 0.05 eV Å. The fit gives about 0.039, which is too small to be resolved here.", "The remaining notes are on the crystal's structure and ground state.", "The ground state's band edges weren't searched for again with spin–orbit coupling, so its gap with that may be too wide."]}, "run_times": {"this_property": ["r²SCAN single point, 2 runs (18 atoms): 15 s (20 k-points) and 38 s (80 k-points) on 4 vCPUs (Intel Xeon).", "r²SCAN single point with band energies (18 atoms, 80 k-points, bands at 69 k-points): 36 s on 16 vCPUs (AMD EPYC).", "r²SCAN single point with band energies (18 atoms, 80 k-points, bands at 4 k-points): 43 s on 4 vCPUs (Intel Xeon).", "r²SCAN+SOC single point with band energies (18 atoms, 40 k-points, with a search for the band edges over many further k-points): 1.8 min on 16 vCPUs (AMD EPYC).", "Together these used 44 vCPU-minutes."]}}